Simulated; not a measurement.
{"formula": "CuGa5Te8", "space_group": "P-42m", "property": "relaxed structure and formation energy", "method": {"name": "r²SCAN+rVV10", "program": "dft", "known_error": "On compounds with a large volume per atom in our tests, it missed measured formation enthalpies by 0.06 eV per atom and volumes by 1.7% on average. Its competing phases and elements may have used any of our builds. Put on one zero, their energies agreed within 0.13 meV per atom in nine of ten, but about one magnetic run in fifty ended in another state."}, "notes": ["A learned potential took the relaxation's first steps, and DFT finished it. No distortion of lower symmetry was looked for, except any that an order of spins or orbitals brings, so the crystal may be unstable against one.", "The values with spin–orbit coupling rest on a further run, with no atom moved. All the others leave it out.", "The hull is built from a list of measured and predicted phases of these elements, in the same method. Most of those were relaxed by a learned potential and then loosely by DFT, which in a few left the potential's cell as it was.", "In our tests the cohesive energies of 22 transition metals missed by 0.4 eV per atom on average, and a compound carries its elements' errors in proportion.", "A label such as Ga1 counts that element's sites, in the structure's order.", "The formation energy is relative to fcc Cu, α-Ga and trigonal Te.", "The relaxed crystal is itself among the listed phases, one from the Materials Project.", "r²SCAN+rVV10 puts Cu's and Ag's filled d levels too high, so such a compound's gap is typically 0.6 to 1.1 eV too narrow, and can close.", "With spin–orbit coupling a gap in r²SCAN+rVV10 is usually too narrow, so it needn't be nearer the real one than the gap without."], "caution": "Some of these results are doubtful; see the notes after them.", "structure": {"cell": {"a": 5.9, "c": 11.951}, "sites": [["Cu", "1a", 0, 0, 0], ["Ga", "1b", 0.5, 0.5, 0.5], ["Ga", "4m", 0, 0.5, 0.2437], ["Te", "4n", 0.2311, 0.2311, 0.3838], ["Te", "4n", 0.261, 0.261, 0.8867]], "relaxed_in": "r²SCAN+rVV10", "before_relaxation": {"source": "a calculated one from the Materials Project", "space_group": "P-42m", "cell": {"a": 5.937, "c": 12.064}, "sites": [["Cu", "1a", 0, 0, 0], ["Ga", "1b", 0.5, 0.5, 0.5], ["Ga", "4m", 0, 0.5, 0.2438], ["Te", "4n", 0.2331, 0.2331, 0.383], ["Te", "4n", 0.2587, 0.2587, 0.8855]]}}, "values": {"formation_energy_eV_per_atom": -0.362, "energy_above_hull_meV_per_atom": 7, "cohesive_energy_eV_per_atom": 3.17, "band_gap_eV": 0.55, "gap_is_direct": true, "least_direct_gap_eV": 0.55, "density_g_per_cm3": 5.72, "volume_Å3_per_atom": 29.72, "magnetic_order": "none", "formation_energy_with_spin_orbit_eV_per_atom": -0.355, "band_gap_with_spin_orbit_eV": 0.36, "least_direct_gap_with_spin_orbit_eV": 0.36, "dimensions_of_bonding": 3, "is_polar": false, "nearest_neighbours_Å": {"Cu–Te": 2.56, "Ga–Te": 2.61}, "neighbours": {"Cu": "4 Te at 2.56 Å [CuTe₄ tetrahedron, angles 106 to 116°]", "Ga1": "4 Te at 2.64 Å [GaTe₄ tetrahedron, angles 106 to 116°]", "Ga2": "4 Te (2 at 2.61 and 2 at 2.68 Å) [GaTe₄ tetrahedron, angles 103 to 113°]", "Te1": "3 Ga (1 at 2.64 and 2 at 2.68 Å)", "Te2": "1 Cu at 2.56 Å and 2 Ga at 2.61 Å"}, "lowest_mixture_of_other_formulas": [{"formula": "Ga2Te3", "space_group": "Cc", "share_of_atoms": 0.714, "formation_energy_eV_per_atom": -0.382, "structure_is_from": "the Materials Project"}, {"formula": "CuGaTe2", "space_group": "I-42d", "share_of_atoms": 0.286, "formation_energy_eV_per_atom": -0.32, "structure_is_from": "the Materials Project"}], "energy_above_that_mixture_meV_per_atom": 2}, "notes_on_the_results": {"notes": ["With a gap as narrow as this crystal's, r²SCAN+rVV10 can put the wrong valley lowest, as it does in Ge.", "Through its 4 Te, Cu shares corners with 8 Ga. Through its 4 Te, Ga1 shares corners with 8 Ga (Ga–Te–Ga 106°). Through its 4 Te, Ga2 shares corners with 2 Cu and 6 Ga (Ga–Te–Ga 102 to 106°).", "The crystal lies 7 meV per atom above another structure of this formula, one built by analogy with a form of CuIn₅Te₈, in space group C2. That structure has a formation energy of −0.369 eV per atom and 29.8 Å³ per atom, and is listed with 14 atoms in its primitive cell. On its own mesh of k-points, that structure's gap is 0.4 eV in r²SCAN+rVV10 (a full calculation, which looks between those k-points, may find it up to 1 eV narrower, or closed).", "No moments survive from a start with parallel spins.", "The band gap is direct, at Γ."]}, "run_times": {"relaxation_and_ground_state": ["The learned potential PET-MAD, first guess at the structure, which DFT may not use (14 atoms): 11 s on 4 vCPUs (AMD EPYC).", "r²SCAN+rVV10 single point, 4 runs (14 atoms): from 16 s (36 k-points) to 25 s (100 k-points) on 4 vCPUs, summing to 87 s.", "r²SCAN+rVV10 relaxation (14 atoms, 75 k-points, 6 steps): 12 s on 16 vCPUs (Intel Xeon).", "r²SCAN+rVV10 single point with band energies, 2 runs (14 atoms, 64 k-points): 46 s (bands at 23 k-points) and 96 s (bands at 58 k-points) on 4 vCPUs (Intel Xeon).", "r²SCAN+rVV10+SOC single point with band energies (14 atoms, 36 k-points, bands at 8 k-points): 45 s on 4 vCPUs (AMD EPYC 9R45).", "r²SCAN+rVV10+SOC single point with band energies (14 atoms, 36 k-points, with a search for the band edges over many further k-points): 4 s on one H100 GPU.", "Together these used 22 vCPU-minutes and 4 s of an H100."]}}